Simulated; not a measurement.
{"formula": "Sr3Ga2O5Cl2", "space_group": "P2_12_12_1", "property": "orbital make-up of the electronic states", "method": {"name": "r²SCAN, with Löwdin's projections of the states", "program": "our DFT code", "known_error": "In our tests on 61 crystals, our DFT code and VASP agreed within 0.05 eV on a centre and 1 point on a share nine times in ten, but another choice of orbitals often changes a share by 10 to 60% of itself, and typically moves a centre by 0.1 eV, or by 0.3 for an early metal's d and 0.7 for a metal's p."}, "notes": ["Our DFT code projects the states on free atoms' orbitals, made orthogonal by Löwdin's method, and our own script averages over energy, so counts and shares are approximate.", "A shell's centre is the mean energy of the middle 80% of its filled states, over all its element's atoms, and its marks are the means around their 10% and 90% points. Its count includes its share of the bonds, so a formally empty shell has one too.", "What a shell has below the lowest energy that is counted, as in the 2s bands of N, O and F, is left out, so its count can be short.", "Energies are from the valence-band top, and states are counted down to −12 eV, or −17 for Ga 4s. A shell may have gaps between its marks, so its centre is a mean and needn't be a level. Weight in a distant band can pull a mark far out, and the centre too.", "The shares of the highest filled and the lowest empty state are means over any states that are degenerate with them. Those within 0.3 eV can differ, since a flatter band nearby can outweigh that state.", "The empty d shell of Sr is projected on for the shares, and not for the counts.", "The d shell of Sr is wide enough to take in part of the neighbours' states, so its weight in the filled states can be too high.", "The remaining notes are on the crystal's structure and ground state.", "A measured crystal that otherwise matches it is reported with a distortion to a lower symmetry, which the calculated one lacks.", "The gap in r²SCAN is typically 20 to 30% too narrow, by our tests."], "caution": "Some of these results are doubtful; see the notes after them.", "values": {"filled_shells": {"Ga 4s": {"electrons_per_atom": 0.5, "centre_eV": -4.99, "lower_mark_eV": -8.6, "upper_mark_eV": -2.9}, "Ga 4p": {"electrons_per_atom": 0.9, "centre_eV": -2.68, "lower_mark_eV": -6.5, "upper_mark_eV": -1.2}, "O 2p": {"electrons_per_atom": 5.1, "centre_eV": -1.26, "lower_mark_eV": -3.8, "upper_mark_eV": -0.2}, "Cl 3p": {"electrons_per_atom": 5.7, "centre_eV": -1.82, "lower_mark_eV": -2.6, "upper_mark_eV": -0.8}}, "shares_within_0.3_eV_of_the_valence_band_top_percent": {"O 2p": 85, "Cl 3p": 8, "Sr 4d": 3, "Ga 4p": 1, "the rest": 4}, "shares_within_0.3_eV_of_the_conduction_band_bottom_percent": {"Ga 4s": 14, "O 2p": 7, "Sr 4d": 1, "Ga 4p": 1, "Cl 3p": 1, "the rest": 75}, "shares_of_the_highest_filled_state_percent": {"O 2p": 80, "Cl 3p": 16, "Sr 4d": 1, "the rest": 3}, "shares_of_the_lowest_empty_state_percent": {"Ga 4s": 14, "O 2p": 6, "Sr 4d": 1, "the rest": 79}}, "structure": {"cell": {"a": 9.559, "b": 9.566, "c": 9.585}, "sites": [["Sr", "4a", 0.0007, 0.2253, 0.416], ["Sr", "4a", 0.0827, 0.9583, 0.7445], ["Sr", "4a", 0.2261, 0.5846, 0.4866], ["Ga", "4a", 0.095, 0.8931, 0.4049], ["Ga", "4a", 0.103, 0.0901, 0.1044], ["O", "4a", 0.011, 0.9687, 0.9923], ["O", "4a", 0.0311, 0.4871, 0.9894], ["O", "4a", 0.0316, 0.7218, 0.3417], ["O", "4a", 0.1587, 0.0221, 0.2775], ["O", "4a", 0.2346, 0.8403, 0.5294], ["Cl", "4a", 0.1731, 0.2668, 0.6844], ["Cl", "4a", 0.2139, 0.6577, 0.7979]], "relaxed_in": "r²SCAN", "starting_structure": "a measured one from the Crystallography Open Database"}, "ground_state": {"method": "r²SCAN", "program": "our DFT code", "energy_above_hull_meV_per_atom": 0, "magnetic_order": "none"}, "notes_on_the_results": {"notes": ["The rest of the states lies in shells that aren't named, such as most elements' outer s, or in no orbital, as between the atoms. At the conduction-band bottom it is so large that the named shells are a poor description. Most metals' empty p shells aren't projected on, so their neighbours' counts and shares take in part of that weight.", "The remaining notes are on the crystal's structure and ground state.", "The crystal's relaxation began in space group P2_1 with 48 atoms in the primitive cell, and ended within 0.03 Å of the higher symmetry of space group P2_12_12_1."]}, "run_times": {"this_property": ["Our DFT code, r²SCAN single point with density of states, 2 runs (48 atoms, 3×3×3 k-mesh, 6×6×6 k-mesh for the density of states): 8.7 to 8.9 min each on 16 vCPUs (AMD EPYC).", "Of these, the runs added for the analysis of the shells (methods run: r²SCAN) used 2.4 vCPU-hours.", "Of these, the runs added for the analysis of the band edges (methods run: r²SCAN) used 2.3 vCPU-hours.", "A calculation may also rest on runs that weren't added for it."]}}